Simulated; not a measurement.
{"formula": "Rb3Ag2SrF9", "space_group": "C2/m", "property": "electric field gradients and quadrupole couplings", "method": {"name": "r²SCAN", "program": "dft", "known_error": "In our tests on 74 crystals, none a known magnet or with a U, 83 quadrupole couplings lay typically 10% from the measured ones, but small ones can be far off, and in four salts with nearly degenerate d orbitals Fe's Mössbauer splittings were mostly 1.6 to 3 times too large."}, "notes": ["The gradients are for atoms at rest. Vzz is the tensor's principal value of largest size. A coupling is the size of eQVzz/h, for the isotope's tabulated quadrupole moment Q (Stone, IAEA, INDC(NDS)-0833, 2021). A site's number counts its element's sites in the structure's order.", "The gradients are those of the magnetic state, whose order, uneven filling of the orbitals or slight distortion can give a site a gradient or an asymmetry that the structure's symmetry forbids. Where it makes a site's atoms differ, the largest is given. An NQR line leaves out the hyperfine field of that order, which would split it.", "The remaining notes are on the crystal's structure and ground state.", "r²SCAN can choose the wrong magnetic order, or give one to a crystal that really has none."], "caution": "The crystal's structure or ground state is in some doubt; see the notes after the results.", "structure": {"cell": {"a": 10.848, "b": 6.326, "c": 7.861, "beta": 90.87}, "sites": [["Rb", "2a", 0, 0, 0], ["Rb", "4i", 0.3349, 0, 0.3115], ["Ag", "4i", 0.3325, 0, 0.8445], ["Sr", "2c", 0, 0, 0.5], ["F", "2b", 0, 0.5, 0], ["F", "4e", 0.25, 0.25, 0], ["F", "4i", 0.1644, 0, 0.6967], ["F", "8j", 0.0902, 0.2554, 0.3246]], "relaxed_in": "r²SCAN", "starting_structure": "a calculated one from the Alexandria database"}, "values": {"sites": {"Rb1": {"Vzz_1e21_V_per_m2": -1.64, "asymmetry": 0.02, "Vzz_axis": "at 13° to its shortest bond (to F)", "isotope": "87Rb", "quadrupole_coupling_size_MHz": 5.29, "highest_NQR_line_MHz": 2.64}, "Rb2": {"Vzz_1e21_V_per_m2": 0.65, "asymmetry": 0.45, "Vzz_axis": "at 48° to its shortest bond (to F)", "isotope": "87Rb", "quadrupole_coupling_size_MHz": 2.09, "highest_NQR_line_MHz": 1.08}, "Ag": {"Vzz_1e21_V_per_m2": 4.19, "asymmetry": 0.07}, "Sr": {"Vzz_1e21_V_per_m2": -3.98, "asymmetry": 0.31, "isotope": "87Sr", "quadrupole_coupling_size_MHz": 29.4, "highest_NQR_line_MHz": 4.86}, "F1": {"Vzz_1e21_V_per_m2": 15.6, "asymmetry": 0.01}, "F2": {"Vzz_1e21_V_per_m2": 15.4, "asymmetry": 0.02}, "F3": {"Vzz_1e21_V_per_m2": 7.12, "asymmetry": 0.05}, "F4": {"Vzz_1e21_V_per_m2": 5.16, "asymmetry": 0.04}}}, "ground_state": {"method": "r²SCAN", "program": "dft", "energy_above_hull_meV_per_atom": 54, "magnetic_order": "antiferromagnetic"}, "notes_on_the_results": {"notes": ["The remaining notes are on the crystal's structure and ground state.", "The crystal's relaxation began in space group P-3m1 with 15 atoms in the primitive cell, and didn't keep that symmetry.", "Without a U, the gap in r²SCAN of a compound with moments on an open d shell can be several times too narrow."]}, "run_times": {"this_property": ["r²SCAN single point with electric field gradients (30 atoms, 256 k-points, spin-polarised): 87 s on 16 vCPUs (AMD EPYC)."]}}